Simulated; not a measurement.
{"formula": "AcFePoO6", "space_group": "P-31c", "property": "altermagnetism and spin splitting", "method": {"name": "r²SCAN+U (U = 2.5 eV on Fe)", "program": "dft", "known_error": "Its classing of a given order agreed with a second analysis for all 137 antiferromagnets in our tests, so it is as sure as the calculated order and structure."}, "notes": ["The values leave out spin–orbit coupling.", "The remaining notes are on the crystal's structure and ground state.", "Nearly all the compounds of Po from which the hull is built are copies of like elements' compounds, so a missing competing phase is likelier than usual.", "In our tests on oxides, the gap in r²SCAN with a U missed measured ones by 0.5 eV on average, and was about as often too wide as too narrow.", "r²SCAN+U can choose the wrong magnetic order, or give one to a crystal that really has none."], "structure": {"cell": {"a": 5.367, "c": 10.817}, "sites": [["Fe", "2c", "1/3", "2/3", 0.25], ["Ac", "2b", 0, 0, 0], ["Po", "2d", "2/3", "1/3", 0.25], ["O", "12i", -0.0013, 0.3743, 0.6444]], "relaxed_in": "r²SCAN+U (U = 2.5 eV on Fe)", "starting_structure": "a guess, made by putting other elements into another crystal's structure, with its cell estimated from like compounds, by learned potentials and a fit to DFT's volumes"}, "values": {"is_altermagnet": false, "largest_spin_moment_within_a_sphere_μB": 4.02}, "ground_state": {"method": "r²SCAN+U", "program": "dft", "energy_above_hull_meV_per_atom": 17, "magnetic_order": "antiferromagnetic"}, "notes_on_the_results": {"notes": ["In the calculated order, spins are opposed in 2/3 of the Fe–Fe pairs at 5.37 Å and in 1/3 at 6.23 Å. The real crystal's pattern can be another.", "It isn't an altermagnet, since a translation takes one spin's atoms to the other's, which makes the two spins' bands the same at every k-point. None of the orders that were searched is one."]}}